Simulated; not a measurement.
{"material": "amorphous Si₉₅B₅ oxynitride with 95% N", "nominal_atomic_percent": {"B": 2.14, "N": 54.38, "O": 2.86, "Si": 40.62}, "how_its_cells_were_made": "The learned potential PET-MAD-S 1.6 cooled 6 melts of about 102 atoms (starting temperature 3700 to 4400 K) at 100 to 340 K/ps, with its pressure corrected to DFT's, to 45% of their starting temperature, and then to 300 K in a few ps. VASP, in r²SCAN+rVV10 without spin, then relaxed each glass's atoms and volume at 0 K. Springs kept the hot anions from pairing. So fast a quench leaves more disorder than a real glass has, and the composition may really crystallise or unmix.", "cell": "Number 2 of 6. One cell's values scatter about the glass's.", "atoms_in_the_cell": {"B": 2, "N": 56, "O": 3, "Si": 42}, "structure": {"method": "A learned potential's quench, last relaxed in r²SCAN+rVV10 by our DFT code.", "cubic_cell_side_angstrom": 10.462, "positions_angstrom": {"B": [[4.82, 0.35, 10.2], [3.38, 4.88, 4.32]], "N": [[0.62, 5.78, 2.73], [5.94, 5.49, 1.4], [10.38, 9.27, 0.1], [10.14, 3.27, 2.84], [5.99, 0.58, 7.44], [2.85, 6.12, 1.01], [6.13, 0.25, 2.64], [8.52, 4.79, 1.4], [2.05, 2.93, 9.11], [1.55, 9.55, 4.53], [10.0, 8.28, 2.94], [5.92, 5.95, 4.04], [8.47, 10.17, 1.42], [1.82, 5.76, 8.65], [10.01, 7.63, 8.21], [0.68, 4.3, 0.39], [4.18, 1.28, 9.28], [5.14, 2.97, 2.56], [6.31, 9.44, 5.21], [0.12, 1.35, 7.07], [8.61, 0.34, 8.3], [5.71, 1.79, 4.97], [9.51, 3.35, 5.48], [3.94, 3.93, 7.91], [7.74, 7.39, 5.79], [6.32, 0.25, 10.14], [6.75, 8.47, 8.12], [4.07, 3.91, 0.25], [8.81, 5.73, 3.96], [4.12, 4.4, 5.35], [4.16, 9.76, 0.53], [0.32, 0.51, 2.38], [1.9, 8.25, 6.91], [4.58, 7.76, 5.89], [1.52, 1.85, 4.55], [3.0, 6.36, 4.06], [10.32, 1.6, 10.25], [2.11, 2.29, 1.51], [8.87, 5.45, 7.17], [8.01, 1.21, 5.71], [5.89, 6.05, 7.3], [4.17, 9.24, 8.22], [7.38, 8.09, 3.08], [0.03, 7.14, 5.43], [2.22, 8.27, 9.58], [7.18, 5.66, 9.36], [6.64, 3.76, 6.74], [0.41, 6.91, 0.24], [2.07, 8.88, 1.96], [3.39, 0.14, 6.28], [4.8, 7.04, 9.86], [1.06, 3.94, 6.72], [3.64, 0.52, 3.34], [8.21, 7.53, 0.49], [4.66, 8.43, 3.14], [2.94, 4.26, 3.05]], "O": [[9.78, 9.49, 6.05], [9.27, 3.22, 8.33], [7.39, 3.59, 3.92]], "Si": [[6.43, 0.5, 5.82], [7.0, 10.21, 8.55], [2.6, 0.46, 4.76], [6.95, 0.18, 1.21], [0.95, 2.06, 2.87], [7.46, 6.73, 4.22], [3.77, 2.96, 9.32], [1.35, 7.43, 8.31], [6.29, 8.06, 6.41], [3.49, 8.82, 6.7], [0.61, 2.5, 5.85], [6.02, 4.54, 2.9], [9.74, 1.66, 8.62], [3.66, 9.52, 2.22], [9.23, 7.04, 6.65], [0.74, 8.67, 5.75], [1.31, 8.36, 0.52], [3.86, 8.52, 9.72], [1.19, 2.72, 0.08], [7.53, 5.82, 0.59], [9.81, 4.11, 7.03], [7.14, 2.73, 5.45], [10.2, 6.75, 3.79], [9.61, 7.79, 9.93], [6.12, 6.93, 8.79], [8.58, 8.47, 1.95], [5.01, 4.56, 6.7], [5.11, 1.49, 3.43], [3.54, 3.28, 1.82], [2.3, 5.79, 2.61], [0.81, 9.45, 2.99], [4.47, 5.65, 0.48], [7.3, 5.06, 7.71], [9.21, 0.42, 6.63], [2.2, 4.23, 7.95], [10.01, 0.27, 0.84], [4.31, 0.43, 7.75], [10.13, 4.64, 1.71], [9.06, 4.01, 3.97], [4.48, 7.1, 4.27], [1.52, 5.68, 10.37], [6.16, 9.19, 3.53]]}}, "density": {"method": "The volume that VASP's r²SCAN+rVV10 gave after the learned potential's quench.", "known_error": "It was 4% from the measured density (root mean square) in 45 oxide glasses and dense films.", "g_per_cm3": 2.95}, "thermal_conductivity": {"method": "Calculated by the harmonic theory of Allen and Feldman, in r²SCAN+rVV10 without spin, by our plane-wave PAW DFT code. That relaxed the cell's atoms again at its volume, to 0.003 eV/Å, and found its force constants by perturbation theory, at 500 eV and Γ. They were interpolated to 4×4×4 wavevectors, with the long-ranged forces of the Born charges. A mode's diffusivity sums its couplings to the others by the heat flux, and we gave that sum's delta function a Gaussian's standard deviation of 1.9 meV, which is four spacings of the lower half of the modes. The modes have Bose–Einstein statistics, and the structure is frozen at every temperature. Anharmonicity, the long free paths of sound waves, any electrons' heat and a film's interfaces are left out.", "known_error": "It usually reads low, and it failed its check on films. For about 55 bulk oxide glasses at room temperature, it gave a median 0.8 of the measured value, and 0.65 to 1.1 for eight in ten. About a quarter of those were measured as diffusivities, which we multiplied by our own heat capacities. For 19 oxide and nitride films the median was 0.8 too, but that range was 0.5 to 1.6, and it predicted the changes between one laboratory's films no better than assuming none. In–Zn and In–Ga–Zn oxides read 0.45 to 0.75, and no oxide of Hf or Zr could be checked. Other temperatures are nearly unchecked, and the cold values can be much lower still, as Si₃N₄'s was at 100 K.", "cautions": ["Some of these results are doubtful; see the notes after them."], "at_300_k_w_per_m_k": 1.42, "along_x_y_and_z_at_300_k_w_per_m_k": [1.45, 1.22, 1.58], "by_temperature_w_per_m_k": {"100 K": 0.482, "150 K": 0.807, "200 K": 1.07, "250 K": 1.27, "300 K": 1.42, "400 K": 1.62, "500 K": 1.75, "600 K": 1.82}, "notes_on_the_results": {"cautions": ["In this cell, halving or doubling the Gaussian changes the value at 100 K by 14%."]}}, "dielectric_response": {"method": "Perturbation theory in r²SCAN+rVV10 by our DFT code, on a shifted 2×2×2 mesh, with the ions' part from the harmonic modes at Γ. One soft mode can dominate that part in a cell.", "known_error": "These weren't themselves checked against measurements. In 356 oxide cells both constants were a median 2% above those of a method in VASP, whose static constant erred by about 25% against measured oxides. That one was 1.6 to 1.8 times too high for five of nine films with much La or Zr, and only 0.4 to 0.6 of the four highest measured constants, those of Nb₂O₅, SrTa₂O₆, LaLuO₃ and a bismuth borate.", "electronic_dielectric_constant": 4.02, "static_dielectric_constant": 8.74, "mean_born_charges_e": {"B": 2.13, "N": -2.44, "O": -2.14, "Si": 3.31}}, "notes_on_the_results": {"remarks": ["1 of the 6 melts showed Bragg peaks at first, and ended amorphous only when cooled again, faster."]}, "run_times": ["r²SCAN+rVV10 relaxation, perturbation theory with a field and Allen–Feldman sums in our DFT code (103 atoms): 343 s on 16 vCPUs (AMD EPYC)."]}